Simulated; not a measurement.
{"formula": "Ba7Au2In2", "space_group": "Cmmm", "property": "magnetic ground state among collinear orders", "method": {"name": "r²SCAN", "program": "dft", "known_error": "On metals with no moment on V to Ni or in an f shell in our tests, it told rightly whether a magnet has a net moment or is an antiferromagnet in 4 of 7, gave moments to 7 of 18 that have no magnetic order, and made weak magnets' moments several times too large. Its competing phases and elements may have used any of our builds. Put on one zero, their energies agreed within 0.13 meV per atom in nine of ten, but about one magnetic run in fifty ended in another state."}, "notes": ["The values with spin–orbit coupling rest on a further run, with no atom moved and the spins started along c. All the others leave it out."], "caution": "Some of these results are doubtful; see the notes after them.", "structure": {"cell": {"a": 9.24, "b": 12.833, "c": 8.166}, "sites": [["Ba", "2a", 0, 0, 0], ["Ba", "4l", 0, 0.5, 0.2573], ["Ba", "8m", 0.25, 0.25, 0.2646], ["Au", "4i", 0, 0.2938, 0], ["In", "4h", 0.1551, 0, 0.5]], "relaxed_in": "r²SCAN", "starting_structure": "a calculated one from the Alexandria database"}, "values": {"magnetic_order": "ferromagnetic", "kind_of_order_is_decided_in_this_method": false, "net_moment_μB_per_formula_unit": 0.41, "magnetisation_T": 0.01, "spin_polarisation_at_fermi_level_percent": -5, "with_spin_orbit": {"net_spin_moment_μB_per_formula_unit": 0.49}, "without_it_on_the_same_k_points": {"net_spin_moment_μB_per_formula_unit": 0.5}, "list_of_orders": [{"order": "parallel spins", "energy_meV_per_magnetic_atom": 0}, {"order": "no moments", "energy_meV_per_magnetic_atom": 22}]}, "ground_state": {"method": "r²SCAN", "program": "dft", "energy_above_hull_meV_per_atom": 86}, "notes_on_the_results": {"notes": ["By their coarse meshes of k-points, the list's energies can be several meV off.", "The polarisation is averaged over about 0.1 eV, and is negative since it favours the minority spin.", "The magnetic order is undecided, since no order with opposed spins was tried. The values are for parallel spins. The moment lies between the atoms. DFT often gives a metal weak moments that the real one lacks, so this one's may not be real.", "This is the lowest state found from two collinear starts. The list's distances and energies, per Au, are from rougher runs with fewer k-points, on the structure relaxed from parallel spins. With the two compared states relaxed and with the full k-points, the best other state lies 19.1 meV per Au higher. Most of the moment lies outside the spheres of the atoms that count as magnetic, so these energies aren't couplings between those atoms' spins."]}}